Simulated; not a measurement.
{"formula": "CuAg8Ga2", "space_group": "C2/m", "property": "electric field gradients and quadrupole couplings", "method": {"name": "r²SCAN", "program": "dft", "known_error": "In our tests on 74 crystals, 83 quadrupole couplings of various elements lay typically 10% from the measured ones, and within 25% four times in five, though small ones can be far off."}, "notes": ["The gradients are for atoms at rest. Vzz is the tensor's principal value of largest size. A coupling is the size of eQVzz/h, for the isotope's tabulated quadrupole moment Q (Stone, IAEA, INDC(NDS)-0833, 2021). A site's number counts its element's sites in the structure's order."], "caution": "Some of these results are doubtful; see the notes after them.", "structure": {"cell": {"a": 14.391, "b": 4.123, "c": 6.402, "beta": 106.81}, "sites": [["Cu", "2a", 0, 0, 0], ["Ag", "4i", 0.0925, 0, 0.4504], ["Ag", "4i", 0.1784, 0, 0.9199], ["Ag", "4i", 0.362, 0, 0.8085], ["Ag", "4i", 0.4543, 0, 0.2651], ["Ga", "4i", 0.2766, 0, 0.356]], "relaxed_in": "r²SCAN", "starting_structure": "a calculated one from the Alexandria database"}, "values": {"sites": {"Cu": {"Vzz_1e21_V_per_m2": 0.55, "asymmetry": 0.42, "Vzz_axis": "at 57° to its shortest bond (to Ag)", "isotope": "63Cu", "quadrupole_coupling_size_MHz": 2.94, "highest_NQR_line_MHz": 1.51}, "Ag1": {"Vzz_1e21_V_per_m2": 1.41, "asymmetry": 0.54}, "Ag2": {"Vzz_1e21_V_per_m2": 1.39, "asymmetry": 0.03}, "Ag3": {"Vzz_1e21_V_per_m2": 1.73, "asymmetry": 0.69}, "Ag4": {"Vzz_1e21_V_per_m2": -1.52, "asymmetry": 0.88}, "Ga": {"Vzz_1e21_V_per_m2": -2.26, "asymmetry": 0.07, "isotope": "69Ga", "quadrupole_coupling_size_MHz": 9.33, "highest_NQR_line_MHz": 4.67}}}, "ground_state": {"method": "r²SCAN", "program": "dft", "energy_above_hull_meV_per_atom": 66, "magnetic_order": "none"}, "notes_on_the_results": {"notes": ["At Cu, a coarser mesh of k-points changes the gradient by 10%.", "By Löwdin's projections, Cu's d orbitals hold 9.85 electrons, and dxy + dx²−y² − (dxz + dyz)/2 − dz² is 0.00, with z along the axis of Vzz. These counts move charge from anions to cations, so they compare only between sites with like neighbours, and to about 0.03 electron. A positive imbalance makes Vzz more positive, but uneven p orbitals, which aren't counted, often outweigh it.", "At Ag1, Ag2, Ag3, Ag4 and Ga, a coarser mesh of k-points may change the gradient by up to a quarter, or by 0.04 × 10²¹ V/m² where it is small.", "Where the asymmetry is near 1, Vzz's sign and axis say little."]}, "run_times": {"this_property": ["r²SCAN single point with electric field gradients, 2 runs (11 atoms): 24 s (540 k-points) and 51 s (1,152 k-points) on 16 vCPUs (Intel Xeon).", "r²SCAN single point (11 atoms, 540 k-points): 23 s on 16 vCPUs (AMD EPYC).", "Together these used 26 vCPU-minutes."]}}